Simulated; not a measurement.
{"series": "Ions by the loss of F from TiFX, in the gas", "what_changes": "the ligand X", "about": "These values are gathered from the members' own records, and the series may have further members that aren't given here. A pair of members is compared in the methods that have both. The methods disagree on it if two put it in opposite orders, each by more than any stated margin, and it's otherwise too close to tell if one is within that margin. Signs are counted likewise. A percentage is null where the mean size is within the margin. Agreement between methods doesn't show that they're right.", "quantities": [{"quantity": "the threshold at 0 K of dissociative attachment, with the electron on what is lost, in eV", "methods_and_checks": ["A threshold is the least energy that an electron has to bring for the parts at rest, with no barrier or resonance calculated, and a negative one means that the step gives out energy. Single points in PySCF, in a triple-zeta basis with diffuse functions (quadruple zeta for CCSD(T)), on ωB97X-D3(BJ) structures, with a shared spin–orbit shift and, unless the value is vertical, zero-point energy. A member may never have been made. Each ion has the lowest form that any start reached. Other isomers weren't searched for, and may lie lower. Thresholds of attachment aren't checked against measurements."], "members": [{"member": "e⁻ + TiCpF → TiCp + F⁻ (X = Cp)", "note": "The doublet of TiCp lies too close to its quartet to be sure of its spin.", "ωB97M-V": 3.42, "PBE0-D3(BJ)": 3.38, "r²SCAN-D4": 3.5, "B2GP-PLYP-D3(BJ)": 3.38, "CCSD(T)": 3.45}, {"member": "e⁻ + TiHF → TiH + F⁻ (X = H)", "ωB97M-V": 2.99, "PBE0-D3(BJ)": 2.94, "r²SCAN-D4": 3.04, "B2GP-PLYP-D3(BJ)": 3.0, "CCSD(T)": 3.14}, {"member": "e⁻ + TiMeF → TiMe + F⁻ (X = Me)", "ωB97M-V": 3.06, "PBE0-D3(BJ)": 3.01, "r²SCAN-D4": 3.11, "B2GP-PLYP-D3(BJ)": 3.06, "CCSD(T)": 3.21}, {"member": "e⁻ + TiF2 → TiF + F⁻ (X = F)", "ωB97M-V": 3.06, "PBE0-D3(BJ)": 3.04, "r²SCAN-D4": 3.16, "B2GP-PLYP-D3(BJ)": 3.1, "CCSD(T)": 3.24}, {"member": "e⁻ + TiFCl → TiCl + F⁻ (X = Cl)", "ωB97M-V": 3.05, "PBE0-D3(BJ)": 3.02, "r²SCAN-D4": 3.11, "B2GP-PLYP-D3(BJ)": 3.07, "CCSD(T)": 3.21}, {"member": "e⁻ + TiF(NH2) → Ti(NH2) + F⁻ (X = NH2, amido)", "ωB97M-V": 3.14, "PBE0-D3(BJ)": 3.11, "r²SCAN-D4": 3.24, "B2GP-PLYP-D3(BJ)": 3.16, "CCSD(T)": 3.29}, {"member": "e⁻ + TiF(NMe2) → Ti(NMe2) + F⁻ (X = NMe2, dimethylamido)", "note": "The doublet of Ti(NMe2) lies too close to its quartet to be sure of its spin.", "ωB97M-V": 3.17, "PBE0-D3(BJ)": 3.15, "r²SCAN-D4": 3.29, "B2GP-PLYP-D3(BJ)": 3.21, "CCSD(T)": 3.33}, {"member": "e⁻ + TiF(OH) → Ti(OH) + F⁻ (X = OH, hydroxo)", "note": "The doublet of Ti(OH) lies too close to its quartet to be sure of its spin.", "ωB97M-V": 3.23, "PBE0-D3(BJ)": 3.21, "r²SCAN-D4": 3.31, "B2GP-PLYP-D3(BJ)": 3.3, "CCSD(T)": 3.44}], "agreement": {"margin": 0.05, "all methods": {"on_each_member's_sign": {"agree": 8, "disagree": 0}, "on_each_pair's_order": {"agree": 21, "disagree": 0, "too_close_to_tell": 7}}, "PBE0-D3(BJ) against ωB97M-V": {"on_each_member's_sign": {"agree": 8, "disagree": 0}, "on_each_pair's_order": {"agree": 24, "disagree": 0, "too_close_to_tell": 4}, "mean_difference": -0.0325, "mean_absolute_difference_as_percent_of_the_mean_size": 1.0, "mean_absolute_difference_in_changes_between_members_as_percent_of_their_mean_size": 9.7}, "r²SCAN-D4 against ωB97M-V": {"on_each_member's_sign": {"agree": 8, "disagree": 0}, "on_each_pair's_order": {"agree": 23, "disagree": 0, "too_close_to_tell": 5}, "mean_difference": 0.08, "mean_absolute_difference_as_percent_of_the_mean_size": 2.5, "mean_absolute_difference_in_changes_between_members_as_percent_of_their_mean_size": 19.9}, "B2GP-PLYP-D3(BJ) against ωB97M-V": {"on_each_member's_sign": {"agree": 8, "disagree": 0}, "on_each_pair's_order": {"agree": 24, "disagree": 0, "too_close_to_tell": 4}, "mean_difference": 0.02, "mean_absolute_difference_as_percent_of_the_mean_size": 1.0, "mean_absolute_difference_in_changes_between_members_as_percent_of_their_mean_size": 24.5}, "CCSD(T) against ωB97M-V": {"on_each_member's_sign": {"agree": 8, "disagree": 0}, "on_each_pair's_order": {"agree": 22, "disagree": 0, "too_close_to_tell": 6}, "mean_difference": 0.149, "mean_absolute_difference_as_percent_of_the_mean_size": 4.7, "mean_absolute_difference_in_changes_between_members_as_percent_of_their_mean_size": 33.6}}}, {"quantity": "the threshold at 0 K of dissociative ionisation, in eV", "methods_and_checks": ["A threshold is the least energy that an electron has to bring for the parts at rest, with no barrier or resonance calculated, and a negative one means that the step gives out energy. Single points in PySCF, in a triple-zeta basis with diffuse functions (quadruple zeta for CCSD(T)), on ωB97X-D3(BJ) structures, with a shared spin–orbit shift and, unless the value is vertical, zero-point energy. A member may never have been made. Each ion has the lowest form that any start reached. Other isomers weren't searched for, and may lie lower. The check that follows covers only the members that are marked as within it. On 16 measured thresholds of dissociative ionisation (of halomethanes, three hydrides and three carbonyls), ωB97M-V is off by a mean of 0.25 eV (2.1%), which passes the limit of 3% that was set beforehand, as do its trends."], "members": [{"member": "e⁻ + TiCpF → TiCp⁺ + F + 2 e⁻ (X = Cp)", "ωB97M-V": 12.16, "PBE0-D3(BJ)": 12.1, "r²SCAN-D4": 12.32, "B2GP-PLYP-D3(BJ)": 12.26, "CCSD(T)": 12.38}, {"member": "e⁻ + TiHF → TiH⁺ + F + 2 e⁻ (X = H)", "ωB97M-V": 12.82, "PBE0-D3(BJ)": 12.86, "r²SCAN-D4": 13.17, "B2GP-PLYP-D3(BJ)": 12.88, "CCSD(T)": 13.05}, {"member": "e⁻ + TiMeF → TiMe⁺ + F + 2 e⁻ (X = Me)", "ωB97M-V": 12.65, "PBE0-D3(BJ)": 12.67, "r²SCAN-D4": 12.99, "B2GP-PLYP-D3(BJ)": 12.73, "CCSD(T)": 12.94}, {"member": "e⁻ + TiF2 → TiF⁺ + F + 2 e⁻ (X = F)", "ωB97M-V": 13.21, "PBE0-D3(BJ)": 13.26, "r²SCAN-D4": 13.58, "B2GP-PLYP-D3(BJ)": 13.34, "CCSD(T)": 13.51}, {"member": "e⁻ + TiFCl → TiCl⁺ + F + 2 e⁻ (X = Cl)", "ωB97M-V": 13.29, "PBE0-D3(BJ)": 13.29, "r²SCAN-D4": 13.58, "B2GP-PLYP-D3(BJ)": 13.38, "CCSD(T)": 13.55}, {"member": "e⁻ + TiF(NH2) → Ti(NH2)⁺ + F + 2 e⁻ (X = NH2, amido)", "ωB97M-V": 12.63, "PBE0-D3(BJ)": 12.63, "r²SCAN-D4": 12.92, "B2GP-PLYP-D3(BJ)": 12.73, "CCSD(T)": 12.93}, {"member": "e⁻ + TiF(NMe2) → Ti(NMe2)⁺ + F + 2 e⁻ (X = NMe2, dimethylamido)", "note": "In B2GP-PLYP-D3(BJ), Ti(NMe2)⁺ slid away from the electronic state that it started in.", "ωB97M-V": 12.31, "PBE0-D3(BJ)": 12.27, "r²SCAN-D4": 12.44, "B2GP-PLYP-D3(BJ)": 12.45, "CCSD(T)": 12.59}, {"member": "e⁻ + TiF(OH) → Ti(OH)⁺ + F + 2 e⁻ (X = OH, hydroxo)", "note": "In PBE0-D3(BJ) and r²SCAN-D4, Ti(OH)⁺ slid away from the electronic state that it started in.", "ωB97M-V": 12.91, "PBE0-D3(BJ)": 12.87, "r²SCAN-D4": 13.03, "B2GP-PLYP-D3(BJ)": 13.08, "CCSD(T)": 13.26}], "agreement": {"margin": 0.05, "all methods": {"on_each_member's_sign": {"agree": 8, "disagree": 0}, "on_each_pair's_order": {"agree": 24, "disagree": 1, "too_close_to_tell": 3}}, "PBE0-D3(BJ) against ωB97M-V": {"on_each_member's_sign": {"agree": 8, "disagree": 0}, "on_each_pair's_order": {"agree": 25, "disagree": 0, "too_close_to_tell": 3}, "mean_difference": -0.00375, "mean_absolute_difference_as_percent_of_the_mean_size": 0.2, "mean_absolute_difference_in_changes_between_members_as_percent_of_their_mean_size": 10.1}, "r²SCAN-D4 against ωB97M-V": {"on_each_member's_sign": {"agree": 8, "disagree": 0}, "on_each_pair's_order": {"agree": 24, "disagree": 1, "too_close_to_tell": 3}, "mean_difference": 0.256, "mean_absolute_difference_as_percent_of_the_mean_size": 2.0, "mean_absolute_difference_in_changes_between_members_as_percent_of_their_mean_size": 25.3}, "B2GP-PLYP-D3(BJ) against ωB97M-V": {"on_each_member's_sign": {"agree": 8, "disagree": 0}, "on_each_pair's_order": {"agree": 26, "disagree": 0, "too_close_to_tell": 2}, "mean_difference": 0.109, "mean_absolute_difference_as_percent_of_the_mean_size": 0.9, "mean_absolute_difference_in_changes_between_members_as_percent_of_their_mean_size": 8.9}, "CCSD(T) against ωB97M-V": {"on_each_member's_sign": {"agree": 8, "disagree": 0}, "on_each_pair's_order": {"agree": 26, "disagree": 0, "too_close_to_tell": 2}, "mean_difference": 0.279, "mean_absolute_difference_as_percent_of_the_mean_size": 2.2, "mean_absolute_difference_in_changes_between_members_as_percent_of_their_mean_size": 10.4}}}, {"quantity": "the threshold at 0 K of dissociative attachment, with the electron on what remains, in eV", "methods_and_checks": ["A threshold is the least energy that an electron has to bring for the parts at rest, with no barrier or resonance calculated, and a negative one means that the step gives out energy. Single points in PySCF, in a triple-zeta basis with diffuse functions (quadruple zeta for CCSD(T)), on ωB97X-D3(BJ) structures, with a shared spin–orbit shift and, unless the value is vertical, zero-point energy. A member may never have been made. Each ion has the lowest form that any start reached. Other isomers weren't searched for, and may lie lower. Thresholds of attachment aren't checked against measurements."], "members": [{"member": "e⁻ + TiCpF → TiCp⁻ + F (X = Cp)", "note": "The methods disagree on the spin of TiCp⁻: the quintet is lower in PBE0-D3(BJ) and r²SCAN-D4, by up to 0.15 eV. The relaxed TiCp⁻ is taken as the triplet in every method. In r²SCAN-D4, TiCp⁻ slid away from the electronic state that it started in.", "ωB97M-V": 6.21, "PBE0-D3(BJ)": 6.27, "r²SCAN-D4": 6.4, "B2GP-PLYP-D3(BJ)": 6.3, "CCSD(T)": 6.21}, {"member": "e⁻ + TiHF → TiH⁻ + F (X = H)", "ωB97M-V": 5.65, "PBE0-D3(BJ)": 5.6, "r²SCAN-D4": 5.78, "B2GP-PLYP-D3(BJ)": 5.72, "CCSD(T)": 5.66}, {"member": "e⁻ + TiMeF → TiMe⁻ + F (X = Me)", "ωB97M-V": 5.65, "PBE0-D3(BJ)": 5.64, "r²SCAN-D4": 5.86, "B2GP-PLYP-D3(BJ)": 5.72, "CCSD(T)": 5.66}, {"member": "e⁻ + TiF2 → TiF⁻ + F (X = F)", "ωB97M-V": 5.43, "PBE0-D3(BJ)": 5.45, "r²SCAN-D4": 5.72, "B2GP-PLYP-D3(BJ)": 5.54, "CCSD(T)": 5.5}, {"member": "e⁻ + TiFCl → TiCl⁻ + F (X = Cl)", "ωB97M-V": 5.22, "PBE0-D3(BJ)": 5.26, "r²SCAN-D4": 5.52, "B2GP-PLYP-D3(BJ)": 5.29, "CCSD(T)": 5.26}, {"member": "e⁻ + TiF(NH2) → Ti(NH2)⁻ + F (X = NH2, amido)", "ωB97M-V": 5.75, "PBE0-D3(BJ)": 5.77, "r²SCAN-D4": 6.05, "B2GP-PLYP-D3(BJ)": 5.84, "CCSD(T)": 5.78}, {"member": "e⁻ + TiF(NMe2) → Ti(NMe2)⁻ + F (X = NMe2, dimethylamido)", "ωB97M-V": 5.73, "PBE0-D3(BJ)": 5.81, "r²SCAN-D4": 6.1, "B2GP-PLYP-D3(BJ)": 5.88, "CCSD(T)": 5.81}, {"member": "e⁻ + TiF(OH) → Ti(OH)⁻ + F (X = OH, hydroxo)", "ωB97M-V": 5.77, "PBE0-D3(BJ)": 5.79, "r²SCAN-D4": 6.02, "B2GP-PLYP-D3(BJ)": 5.91, "CCSD(T)": 5.87}], "agreement": {"margin": 0.05, "all methods": {"on_each_member's_sign": {"agree": 8, "disagree": 0}, "on_each_pair's_order": {"agree": 24, "disagree": 1, "too_close_to_tell": 3}}, "PBE0-D3(BJ) against ωB97M-V": {"on_each_member's_sign": {"agree": 8, "disagree": 0}, "on_each_pair's_order": {"agree": 24, "disagree": 0, "too_close_to_tell": 4}, "mean_difference": 0.0225, "mean_absolute_difference_as_percent_of_the_mean_size": 0.7, "mean_absolute_difference_in_changes_between_members_as_percent_of_their_mean_size": 14.7}, "r²SCAN-D4 against ωB97M-V": {"on_each_member's_sign": {"agree": 8, "disagree": 0}, "on_each_pair's_order": {"agree": 24, "disagree": 0, "too_close_to_tell": 4}, "mean_difference": 0.255, "mean_absolute_difference_as_percent_of_the_mean_size": 4.5, "mean_absolute_difference_in_changes_between_members_as_percent_of_their_mean_size": 28.2}, "B2GP-PLYP-D3(BJ) against ωB97M-V": {"on_each_member's_sign": {"agree": 8, "disagree": 0}, "on_each_pair's_order": {"agree": 24, "disagree": 0, "too_close_to_tell": 4}, "mean_difference": 0.0987, "mean_absolute_difference_as_percent_of_the_mean_size": 1.7, "mean_absolute_difference_in_changes_between_members_as_percent_of_their_mean_size": 11.4}, "CCSD(T) against ωB97M-V": {"on_each_member's_sign": {"agree": 8, "disagree": 0}, "on_each_pair's_order": {"agree": 24, "disagree": 0, "too_close_to_tell": 4}, "mean_difference": 0.0425, "mean_absolute_difference_as_percent_of_the_mean_size": 0.7, "mean_absolute_difference_in_changes_between_members_as_percent_of_their_mean_size": 13.8}}}]}